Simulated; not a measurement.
{"material": "amorphous Hf₀.₉Y₀.₁O₁.₉₅ on GaN", "family": "amorphous insulators on GaN and silicon carbide", "design": {"channel": "GaN", "host": "Hf", "guest": "Y", "share": 0.1, "nitrogen": 0}, "what": "one periodic stack of amorphous Hf₀.₉Y₀.₁O₁.₉₅ and GaN(0001), with two interfaces", "formula": "Ga120Hf32Y4H18N120O79", "method": "Quenched from the melt with the learned potential PET-MAD, and partly relaxed in r²SCAN with the channel's inner planes held. The barriers use this stack's line-up, HSE06 edges for the channel, and dielectric-dependent PBE0 edges for the vibrating glass. The channel is two mirrored halves, whose backs are capped with hydrogen and face each other across a gap.", "check_against_measurements": {"summary": "Barriers for holes were compared with 18 photoemission values from three groups, mostly of simple oxides on GaN. A change of insulator within one group's values was 0.63 eV off, against 1.03 eV for predicting no change, but among the metal oxides alone it was hardly better than predicting no change. Barriers for electrons failed the same check (1.6 eV off, no better than no change), and oxynitrides, the interface's own dipole and the other properties are unchecked.", "properties": {"barrier for holes": {"bar": "missed, with an error in a change of 0.63 eV, where 0.5 was allowed and predicting no change gives 1.03", "least_change_taken_as_resolved": "0.65 eV"}}, "failed": {"barrier for electrons": "an error in a change of 1.63 eV, against a bar of 0.50 and 1.60 for predicting no change"}}, "caveats": ["The hybrid's gaps of these glasses can miss those of real films by about 2 eV either way. Silica's is 9.9 eV against a measured 8.9 (Afanas'ev and Stesmans, 2000), and MgO's barriers on GaN are 2.3 eV for holes and 0.1 for electrons, against a measured 1.2 and 2.8 (Supardan and colleagues, 2019)."], "caution": "Some of these results are doubtful; see the notes after them.", "against_photoemission": "This very pair wasn't compared. In the check's HfO₂ on GaN, the barrier for holes is 0.31 eV above the median of 2 series of measurements (whose values span 1.3 eV). This design may miss by another amount.", "quench_ps": 14.1, "barriers_ev": {"electrons": 1.444, "holes": 1.566}, "r2scan_gap_at_one_k_point_ev": 2.343, "largest_force_left_ev_angstrom": 0.091, "structure_from_learned_potential": {"lattice_angstrom": [[9.567, 5.524, 0.0], [-9.567, 5.524, 0.0], [0.0, 0.0, 44.5]], "sites_fractional": [["Ga", 0.0005, 0.4947, 0.6334], ["Ga", 0.1674, 0.8302, 0.6322], ["Ga", 0.0011, 0.9955, 0.6306], ["Ga", 0.1648, 0.3298, 0.6313], ["Ga", 0.3361, 0.6601, 0.6312], ["Ga", 0.3305, 0.1613, 0.6288], ["Ga", 0.5023, 0.4953, 0.63], ["Ga", 0.6708, 0.8277, 0.6303], ["Ga", 0.4985, 0.995, 0.6298], ["Ga", 0.6626, 0.325, 0.6293], ["Ga", 0.836, 0.6624, 0.628], ["Ga", 0.8328, 0.162, 0.6324], ["N", 0.167, 0.6603, 0.6174], ["N", 0.3329, 0.9953, 0.6155], ["N", 0.1649, 0.1642, 0.6163], ["N", 0.3327, 0.4935, 0.6159], ["N", 0.5021, 0.8287, 0.617], ["N", 0.498, 0.3273, 0.6152], ["N", 0.6677, 0.6617, 0.6152], ["N", 0.8353, 0.9983, 0.6166], ["N", 0.6677, 0.1608, 0.6161], ["N", 0.8337, 0.4922, 0.6167], ["N", 0.0026, 0.831, 0.6154], ["N", 0.9982, 0.329, 0.6172], ["Ga", 0.1664, 0.6657, 0.5732], ["Ga", 0.3329, 0.9988, 0.5721], ["Ga", 0.1662, 0.1667, 0.5723], ["Ga", 0.3329, 0.4991, 0.5724], ["Ga", 0.5001, 0.8325, 0.5726], ["Ga", 0.4997, 0.3328, 0.5718], ["Ga", 0.6666, 0.6662, 0.5718], ["Ga", 0.8339, 0.0004, 0.5726], ["Ga", 0.6673, 0.1657, 0.5723], ["Ga", 0.8341, 0.4987, 0.5724], ["Ga", 0.0012, 0.8337, 0.5721], ["Ga", 0.9996, 0.3331, 0.573], ["N", 0.0, 0.5, 0.5578], ["N", 0.1667, 0.8333, 0.5578], ["N", 0.0, 0.0, 0.5578], ["N", 0.1667, 0.3333, 0.5578], ["N", 0.3333, 0.6667, 0.5578], ["N", 0.3333, 0.1667, 0.5578], ["N", 0.5, 0.5, 0.5578], ["N", 0.6667, 0.8333, 0.5578], ["N", 0.5, 0.0, 0.5578], ["N", 0.6667, 0.3333, 0.5578], ["N", 0.8333, 0.6667, 0.5578], ["N", 0.8333, 0.1667, 0.5578], ["Ga", 0.0, 0.5, 0.5138], ["Ga", 0.1667, 0.8333, 0.5138], ["Ga", 0.0, 0.0, 0.5138], ["Ga", 0.1667, 0.3333, 0.5138], ["Ga", 0.3333, 0.6667, 0.5138], ["Ga", 0.3333, 0.1667, 0.5138], ["Ga", 0.5, 0.5, 0.5138], ["Ga", 0.6667, 0.8333, 0.5138], ["Ga", 0.5, 0.0, 0.5138], ["Ga", 0.6667, 0.3333, 0.5138], ["Ga", 0.8333, 0.6667, 0.5138], ["Ga", 0.8333, 0.1667, 0.5138], ["N", 0.1667, 0.6667, 0.4994], ["N", 0.3333, 1.0, 0.4994], ["N", 0.1667, 0.1667, 0.4994], ["N", 0.3333, 0.5, 0.4994], ["N", 0.5, 0.8333, 0.4994], ["N", 0.5, 0.3333, 0.4994], ["N", 0.6667, 0.6667, 0.4994], ["N", 0.8333, 1.0, 0.4994], ["N", 0.6667, 0.1667, 0.4994], ["N", 0.8333, 0.5, 0.4994], ["N", 0.0, 0.8333, 0.4994], ["N", 1.0, 0.3333, 0.4994], ["Ga", 0.1667, 0.6667, 0.4554], ["Ga", 0.3333, 1.0, 0.4554], ["Ga", 0.1667, 0.1667, 0.4554], ["Ga", 0.3333, 0.5, 0.4554], ["Ga", 0.5, 0.8333, 0.4554], ["Ga", 0.5, 0.3333, 0.4554], ["Ga", 0.6667, 0.6667, 0.4554], ["Ga", 0.8333, 1.0, 0.4554], ["Ga", 0.6667, 0.1667, 0.4554], ["Ga", 0.8333, 0.5, 0.4554], ["Ga", 0.0, 0.8333, 0.4554], ["Ga", 1.0, 0.3333, 0.4554], ["N", 0.0, 0.5, 0.441], ["N", 0.1667, 0.8333, 0.441], ["N", 0.0, 0.0, 0.441], ["N", 0.1667, 0.3333, 0.441], ["N", 0.3333, 0.6667, 0.441], ["N", 0.3333, 0.1667, 0.441], ["N", 0.5, 0.5, 0.441], ["N", 0.6667, 0.8333, 0.441], ["N", 0.5, 0.0, 0.441], ["N", 0.6667, 0.3333, 0.441], ["N", 0.8333, 0.6667, 0.441], ["N", 0.8333, 0.1667, 0.441], ["Ga", 0.0, 0.5, 0.3971], ["Ga", 0.1667, 0.8333, 0.3971], ["Ga", 0.0, 0.0, 0.3971], ["Ga", 0.1667, 0.3333, 0.3971], ["Ga", 0.3333, 0.6667, 0.3971], ["Ga", 0.3333, 0.1667, 0.3971], ["Ga", 0.5, 0.5, 0.3971], ["Ga", 0.6667, 0.8333, 0.3971], ["Ga", 0.5, 0.0, 0.3971], ["Ga", 0.6667, 0.3333, 0.3971], ["Ga", 0.8333, 0.6667, 0.3971], ["Ga", 0.8333, 0.1667, 0.3971], ["N", 0.1667, 0.6667, 0.3827], ["N", 0.3333, 1.0, 0.3827], ["N", 0.1667, 0.1667, 0.3827], ["N", 0.3333, 0.5, 0.3827], ["N", 0.5, 0.8333, 0.3827], ["N", 0.5, 0.3333, 0.3827], ["N", 0.6667, 0.6667, 0.3827], ["N", 0.8333, 1.0, 0.3827], ["N", 0.6667, 0.1667, 0.3827], ["N", 0.8333, 0.5, 0.3827], ["N", 0.0, 0.8333, 0.3827], ["N", 1.0, 0.3333, 0.3827], ["H", 0.3333, 1.0, 0.3597], ["H", 0.1667, 0.1667, 0.3597], ["H", 0.3333, 0.5, 0.3597], ["H", 0.5, 0.8333, 0.3597], ["H", 0.6667, 0.6667, 0.3597], ["H", 0.6667, 0.1667, 0.3597], ["H", 0.8333, 0.5, 0.3597], ["H", 0.0, 0.8333, 0.3597], ["H", 1.0, 0.3333, 0.3597], ["Ga", 0.0021, 0.5058, 0.0007], ["Ga", 0.1681, 0.84, 0.9992], ["Ga", 0.9907, 0.9997, 0.9956], ["Ga", 0.1653, 0.3364, 0.9999], ["Ga", 0.3315, 0.6699, 0.0001], ["Ga", 0.3334, 0.1737, 0.0003], ["Ga", 0.5006, 0.5041, 0.9998], ["Ga", 0.6647, 0.8375, 0.0014], ["Ga", 0.4998, 0.0035, 0.0031], ["Ga", 0.6678, 0.3392, 0.0004], ["Ga", 0.8342, 0.6729, 0.0018], ["Ga", 0.8325, 0.1726, 0.0002], ["N", 0.168, 0.6737, 0.0143], ["N", 0.3331, 0.007, 0.0149], ["N", 0.1608, 0.1654, 0.0126], ["N", 0.3318, 0.5032, 0.0141], ["N", 0.4975, 0.834, 0.0153], ["N", 0.4998, 0.3374, 0.0147], ["N", 0.6655, 0.6702, 0.0147], ["N", 0.8316, 0.0038, 0.0142], ["N", 0.6667, 0.1718, 0.0148], ["N", 0.8363, 0.5067, 0.0152], ["N", 0.0016, 0.8416, 0.0134], ["N", 0.0018, 0.3395, 0.0147], ["Ga", 0.167, 0.6678, 0.0582], ["Ga", 0.3327, 0.0009, 0.0585], ["Ga", 0.1651, 0.1656, 0.0574], ["Ga", 0.333, 0.5003, 0.0581], ["Ga", 0.4996, 0.8328, 0.0589], ["Ga", 0.5, 0.3337, 0.0583], ["Ga", 0.6663, 0.6668, 0.0585], ["Ga", 0.8342, 0.0007, 0.058], ["Ga", 0.6675, 0.1679, 0.0586], ["Ga", 0.8341, 0.5008, 0.0586], ["Ga", 0.0009, 0.8356, 0.0577], ["Ga", 0.0006, 0.3344, 0.0583], ["N", 0.0, 0.5, 0.0727], ["N", 0.1667, 0.8333, 0.0727], ["N", 0.0, 0.0, 0.0727], ["N", 0.1667, 0.3333, 0.0727], ["N", 0.3333, 0.6667, 0.0727], ["N", 0.3333, 0.1667, 0.0727], ["N", 0.5, 0.5, 0.0727], ["N", 0.6667, 0.8333, 0.0727], ["N", 0.5, 0.0, 0.0727], ["N", 0.6667, 0.3333, 0.0727], ["N", 0.8333, 0.6667, 0.0727], ["N", 0.8333, 0.1667, 0.0727], ["Ga", 0.0, 0.5, 0.1167], ["Ga", 0.1667, 0.8333, 0.1167], ["Ga", 0.0, 0.0, 0.1167], ["Ga", 0.1667, 0.3333, 0.1167], ["Ga", 0.3333, 0.6667, 0.1167], ["Ga", 0.3333, 0.1667, 0.1167], ["Ga", 0.5, 0.5, 0.1167], ["Ga", 0.6667, 0.8333, 0.1167], ["Ga", 0.5, 0.0, 0.1167], ["Ga", 0.6667, 0.3333, 0.1167], ["Ga", 0.8333, 0.6667, 0.1167], ["Ga", 0.8333, 0.1667, 0.1167], ["N", 0.1667, 0.6667, 0.1311], ["N", 0.3333, 1.0, 0.1311], ["N", 0.1667, 0.1667, 0.1311], ["N", 0.3333, 0.5, 0.1311], ["N", 0.5, 0.8333, 0.1311], ["N", 0.5, 0.3333, 0.1311], ["N", 0.6667, 0.6667, 0.1311], ["N", 0.8333, 1.0, 0.1311], ["N", 0.6667, 0.1667, 0.1311], ["N", 0.8333, 0.5, 0.1311], ["N", 0.0, 0.8333, 0.1311], ["N", 1.0, 0.3333, 0.1311], ["Ga", 0.1667, 0.6667, 0.1751], ["Ga", 0.3333, 1.0, 0.1751], ["Ga", 0.1667, 0.1667, 0.1751], ["Ga", 0.3333, 0.5, 0.1751], ["Ga", 0.5, 0.8333, 0.1751], ["Ga", 0.5, 0.3333, 0.1751], ["Ga", 0.6667, 0.6667, 0.1751], ["Ga", 0.8333, 1.0, 0.1751], ["Ga", 0.6667, 0.1667, 0.1751], ["Ga", 0.8333, 0.5, 0.1751], ["Ga", 0.0, 0.8333, 0.1751], ["Ga", 1.0, 0.3333, 0.1751], ["N", 0.0, 0.5, 0.1895], ["N", 0.1667, 0.8333, 0.1895], ["N", 0.0, 0.0, 0.1895], ["N", 0.1667, 0.3333, 0.1895], ["N", 0.3333, 0.6667, 0.1895], ["N", 0.3333, 0.1667, 0.1895], ["N", 0.5, 0.5, 0.1895], ["N", 0.6667, 0.8333, 0.1895], ["N", 0.5, 0.0, 0.1895], ["N", 0.6667, 0.3333, 0.1895], ["N", 0.8333, 0.6667, 0.1895], ["N", 0.8333, 0.1667, 0.1895], ["Ga", 0.0, 0.5, 0.2335], ["Ga", 0.1667, 0.8333, 0.2335], ["Ga", 0.0, 0.0, 0.2335], ["Ga", 0.1667, 0.3333, 0.2335], ["Ga", 0.3333, 0.6667, 0.2335], ["Ga", 0.3333, 0.1667, 0.2335], ["Ga", 0.5, 0.5, 0.2335], ["Ga", 0.6667, 0.8333, 0.2335], ["Ga", 0.5, 0.0, 0.2335], ["Ga", 0.6667, 0.3333, 0.2335], ["Ga", 0.8333, 0.6667, 0.2335], ["Ga", 0.8333, 0.1667, 0.2335], ["N", 0.1667, 0.6667, 0.2478], ["N", 0.3333, 1.0, 0.2478], ["N", 0.1667, 0.1667, 0.2478], ["N", 0.3333, 0.5, 0.2478], ["N", 0.5, 0.8333, 0.2478], ["N", 0.5, 0.3333, 0.2478], ["N", 0.6667, 0.6667, 0.2478], ["N", 0.8333, 1.0, 0.2478], ["N", 0.6667, 0.1667, 0.2478], ["N", 0.8333, 0.5, 0.2478], ["N", 0.0, 0.8333, 0.2478], ["N", 1.0, 0.3333, 0.2478], ["H", 0.3333, 1.0, 0.2708], ["H", 0.1667, 0.1667, 0.2708], ["H", 0.3333, 0.5, 0.2708], ["H", 0.5, 0.8333, 0.2708], ["H", 0.6667, 0.6667, 0.2708], ["H", 0.6667, 0.1667, 0.2708], ["H", 0.8333, 0.5, 0.2708], ["H", 0.0, 0.8333, 0.2708], ["H", 1.0, 0.3333, 0.2708], ["O", 0.0796, 0.9983, 0.8491], ["Hf", 0.9845, 0.182, 0.9329], ["O", 0.3161, 0.5041, 0.9082], ["O", 0.5611, 0.0473, 0.7848], ["Hf", 0.3443, 0.3617, 0.9324], ["O", 0.0157, 0.5343, 0.9589], ["O", 0.6955, 0.3744, 0.9606], ["Hf", 0.6787, 0.7064, 0.7613], ["O", 0.3421, 0.6386, 0.6727], ["O", 0.5905, 0.3118, 0.7304], ["O", 0.1705, 0.7638, 0.742], ["O", 0.7544, 0.8652, 0.7288], ["Hf", 0.5759, 0.8837, 0.8114], ["O", 0.1927, 0.8702, 0.9583], ["Hf", 0.6637, 0.4541, 0.8757], ["O", 0.9916, 0.2127, 0.7863], ["O", 0.5578, 0.572, 0.8595], ["Hf", 0.227, 0.0818, 0.8088], ["O", 0.3691, 0.0894, 0.8437], ["O", 0.9953, 0.4805, 0.6764], ["O", 0.1609, 0.5099, 0.7889], ["O", 0.5947, 0.7735, 0.905], ["Hf", 0.4596, 0.475, 0.8189], ["Hf", 0.3832, 0.9251, 0.868], ["O", 0.6039, 0.502, 0.7819], ["O", 0.5462, 0.0616, 0.7276], ["O", 0.8502, 0.6199, 0.8548], ["Hf", 0.3738, 0.9199, 0.7546], ["O", 0.0414, 0.1595, 0.7226], ["O", 0.1767, 0.7915, 0.8518], ["O", 0.1578, 0.3321, 0.674], ["Hf", 0.2637, 0.1616, 0.8749], ["O", 0.4067, 0.7706, 0.8457], ["O", 0.243, 0.9835, 0.8961], ["O", 0.5605, 0.0263, 0.8418], ["O", 0.4124, 0.2107, 0.7873], ["Hf", 0.7058, 0.2248, 0.7512], ["O", 0.1596, 0.1968, 0.9057], ["O", 0.7289, 0.3235, 0.7897], ["O", 0.7008, 0.8327, 0.6715], ["O", 0.1738, 0.8226, 0.6724], ["Hf", 0.8389, 0.5206, 0.9371], ["O", 0.9456, 0.9924, 0.9534], ["O", 0.4453, 0.3134, 0.8952], ["O", 0.3167, 0.4008, 0.7823], ["O", 0.0323, 0.6639, 0.7982], ["O", 0.87, 0.3768, 0.7276], ["Hf", 0.8943, 0.0101, 0.8628], ["Hf", 0.7706, 0.7863, 0.9303], ["O", 0.0086, 0.982, 0.6724], ["Hf", 0.476, 0.1473, 0.6947], ["O", 0.3257, 0.7387, 0.9006], ["Hf", 0.4307, 0.6372, 0.8756], ["Hf", 0.9154, 0.0521, 0.7597], ["O", 0.9789, 0.2102, 0.8469], ["O", 0.4822, 0.9949, 0.9075], ["O", 0.3281, 0.6804, 0.9574], ["Y", 0.6372, 0.9483, 0.7027], ["Hf", 0.3452, 0.4727, 0.6955], ["O", 0.0323, 0.3852, 0.9089], ["Hf", 0.051, 0.8178, 0.7667], ["Hf", 0.8484, 0.8081, 0.696], ["O", 0.722, 0.9018, 0.8419], ["Hf", 0.1255, 0.3461, 0.8164], ["O", 0.6494, 0.8332, 0.9594], ["Hf", 0.4493, 0.3543, 0.754], ["Hf", 0.1638, 0.0837, 0.7048], ["O", 0.7301, 0.9109, 0.7815], ["Hf", 0.9025, 0.3212, 0.8722], ["Y", 0.1909, 0.6755, 0.6985], ["O", 0.9051, 0.872, 0.8945], ["O", 0.6352, 0.3062, 0.6709], ["O", 0.201, 0.4937, 0.7256], ["O", 0.8345, 0.1611, 0.6747], ["O", 0.3573, 0.7713, 0.7888], ["O", 0.3449, 0.1865, 0.957], ["O", 0.421, 0.784, 0.7323], ["O", 0.8577, 0.1951, 0.9601], ["O", 0.4766, 0.5579, 0.7367], ["Hf", 0.016, 0.7764, 0.8763], ["O", 0.0166, 0.9002, 0.7269], ["O", 0.4855, 0.9874, 0.9618], ["Y", 0.8073, 0.5372, 0.8071], ["O", 0.806, 0.1274, 0.7349], ["O", 0.064, 0.0107, 0.781], ["O", 0.3087, 0.5108, 0.8391], ["O", 0.519, 0.67, 0.7951], ["O", 0.7907, 0.4006, 0.8999], ["Y", 0.7809, 0.479, 0.6993], ["Hf", 0.3434, 0.0218, 0.9377], ["O", 0.7675, 0.639, 0.7262], ["O", 0.843, 0.6586, 0.6693], ["O", 0.3158, 0.1401, 0.6707], ["O", 0.2413, 0.927, 0.789], ["O", 0.7259, 0.5956, 0.9106], ["O", 0.4839, 0.495, 0.959], ["O", 0.1682, 0.3253, 0.9576], ["O", 0.3103, 0.0453, 0.7266], ["O", 0.0474, 0.4688, 0.8427], ["O", 0.8384, 0.6906, 0.9599], ["Hf", 0.1635, 0.5776, 0.9251], ["O", 0.5723, 0.3814, 0.8333], ["Hf", 0.9773, 0.2935, 0.7035], ["Hf", 0.4928, 0.8394, 0.9341], ["Hf", 0.332, 0.5961, 0.7616], ["O", 0.7338, 0.3055, 0.8495], ["O", 0.5055, 0.0061, 0.6717], ["O", 0.3194, 0.2919, 0.7187], ["O", 0.8497, 0.7323, 0.7827], ["Hf", 0.1878, 0.6579, 0.8198], ["O", 0.2627, 0.2619, 0.8336], ["Hf", 0.5727, 0.1941, 0.8199], ["O", 0.0381, 0.6597, 0.9076], ["O", 0.4957, 0.4858, 0.6707], ["O", 0.8549, 0.1152, 0.8957]]}, "structure_after_r2scan": {"lattice_angstrom": [[9.567, 5.524, 0.0], [-9.567, 5.524, 0.0], [0.0, 0.0, 44.5]], "sites_fractional": [["Ga", 0.0007, 0.4948, 0.6333], ["Ga", 0.1676, 0.8304, 0.632], ["Ga", 0.0013, 0.9957, 0.6305], ["Ga", 0.1651, 0.33, 0.6313], ["Ga", 0.3357, 0.6599, 0.631], ["Ga", 0.3307, 0.1613, 0.6288], ["Ga", 0.5022, 0.4953, 0.6298], ["Ga", 0.6711, 0.8283, 0.6303], ["Ga", 0.499, 0.9955, 0.6298], ["Ga", 0.6627, 0.325, 0.6292], ["Ga", 0.8362, 0.6629, 0.628], ["Ga", 0.8337, 0.1627, 0.6322], ["N", 0.167, 0.6606, 0.6173], ["N", 0.3334, 0.9958, 0.6155], ["N", 0.1651, 0.1643, 0.6164], ["N", 0.333, 0.4935, 0.6159], ["N", 0.5022, 0.8288, 0.6171], ["N", 0.4983, 0.3275, 0.6152], ["N", 0.6678, 0.6621, 0.6153], ["N", 0.8358, 0.9987, 0.6165], ["N", 0.6683, 0.1612, 0.6161], ["N", 0.8338, 0.4925, 0.6167], ["N", 0.0027, 0.8312, 0.6155], ["N", 0.9989, 0.3296, 0.6172], ["Ga", 0.1664, 0.6657, 0.5732], ["Ga", 0.333, 0.9989, 0.5721], ["Ga", 0.1662, 0.1668, 0.5723], ["Ga", 0.3329, 0.4991, 0.5723], ["Ga", 0.5001, 0.8325, 0.5726], ["Ga", 0.4997, 0.3328, 0.5718], ["Ga", 0.6666, 0.6662, 0.5718], ["Ga", 0.834, 0.0005, 0.5726], ["Ga", 0.6673, 0.1658, 0.5723], ["Ga", 0.8341, 0.4987, 0.5724], ["Ga", 0.0012, 0.8337, 0.5721], ["Ga", 0.9998, 0.3332, 0.573], ["N", 0.0, 0.5, 0.5578], ["N", 0.1667, 0.8333, 0.5578], ["N", 0.0, 0.0, 0.5578], ["N", 0.1667, 0.3333, 0.5578], ["N", 0.3333, 0.6667, 0.5578], ["N", 0.3333, 0.1667, 0.5578], ["N", 0.5, 0.5, 0.5578], ["N", 0.6667, 0.8333, 0.5578], ["N", 0.5, 0.0, 0.5578], ["N", 0.6667, 0.3333, 0.5578], ["N", 0.8333, 0.6667, 0.5578], ["N", 0.8333, 0.1667, 0.5578], ["Ga", 0.0, 0.5, 0.5138], ["Ga", 0.1667, 0.8333, 0.5138], ["Ga", 0.0, 0.0, 0.5138], ["Ga", 0.1667, 0.3333, 0.5138], ["Ga", 0.3333, 0.6667, 0.5138], ["Ga", 0.3333, 0.1667, 0.5138], ["Ga", 0.5, 0.5, 0.5138], ["Ga", 0.6667, 0.8333, 0.5138], ["Ga", 0.5, 0.0, 0.5138], ["Ga", 0.6667, 0.3333, 0.5138], ["Ga", 0.8333, 0.6667, 0.5138], ["Ga", 0.8333, 0.1667, 0.5138], ["N", 0.1667, 0.6667, 0.4994], ["N", 0.3333, 1.0, 0.4994], ["N", 0.1667, 0.1667, 0.4994], ["N", 0.3333, 0.5, 0.4994], ["N", 0.5, 0.8333, 0.4994], ["N", 0.5, 0.3333, 0.4994], ["N", 0.6667, 0.6667, 0.4994], ["N", 0.8333, 1.0, 0.4994], ["N", 0.6667, 0.1667, 0.4994], ["N", 0.8333, 0.5, 0.4994], ["N", 0.0, 0.8333, 0.4994], ["N", 1.0, 0.3333, 0.4994], ["Ga", 0.1667, 0.6667, 0.4554], ["Ga", 0.3333, 1.0, 0.4554], ["Ga", 0.1667, 0.1667, 0.4554], ["Ga", 0.3333, 0.5, 0.4554], ["Ga", 0.5, 0.8333, 0.4554], ["Ga", 0.5, 0.3333, 0.4554], ["Ga", 0.6667, 0.6667, 0.4554], ["Ga", 0.8333, 1.0, 0.4554], ["Ga", 0.6667, 0.1667, 0.4554], ["Ga", 0.8333, 0.5, 0.4554], ["Ga", 0.0, 0.8333, 0.4554], ["Ga", 1.0, 0.3333, 0.4554], ["N", 0.0, 0.5, 0.441], ["N", 0.1667, 0.8333, 0.441], ["N", 0.0, 0.0, 0.441], ["N", 0.1667, 0.3333, 0.441], ["N", 0.3333, 0.6667, 0.441], ["N", 0.3333, 0.1667, 0.441], ["N", 0.5, 0.5, 0.441], ["N", 0.6667, 0.8333, 0.441], ["N", 0.5, 0.0, 0.441], ["N", 0.6667, 0.3333, 0.441], ["N", 0.8333, 0.6667, 0.441], ["N", 0.8333, 0.1667, 0.441], ["Ga", 0.0, 0.5, 0.3971], ["Ga", 0.1667, 0.8333, 0.3971], ["Ga", 0.0, 0.0, 0.3971], ["Ga", 0.1667, 0.3333, 0.3971], ["Ga", 0.3333, 0.6667, 0.3971], ["Ga", 0.3333, 0.1667, 0.3971], ["Ga", 0.5, 0.5, 0.3971], ["Ga", 0.6667, 0.8333, 0.3971], ["Ga", 0.5, 0.0, 0.3971], ["Ga", 0.6667, 0.3333, 0.3971], ["Ga", 0.8333, 0.6667, 0.3971], ["Ga", 0.8333, 0.1667, 0.3971], ["N", 0.1667, 0.6667, 0.3827], ["N", 0.3333, 1.0, 0.3827], ["N", 0.1667, 0.1667, 0.3827], ["N", 0.3333, 0.5, 0.3827], ["N", 0.5, 0.8333, 0.3827], ["N", 0.5, 0.3333, 0.3827], ["N", 0.6667, 0.6667, 0.3827], ["N", 0.8333, 1.0, 0.3827], ["N", 0.6667, 0.1667, 0.3827], ["N", 0.8333, 0.5, 0.3827], ["N", 0.0, 0.8333, 0.3827], ["N", 1.0, 0.3333, 0.3827], ["H", 0.3333, 1.0, 0.3597], ["H", 0.1667, 0.1667, 0.3597], ["H", 0.3333, 0.5, 0.3597], ["H", 0.5, 0.8333, 0.3597], ["H", 0.6667, 0.6667, 0.3597], ["H", 0.6667, 0.1667, 0.3597], ["H", 0.8333, 0.5, 0.3597], ["H", 0.0, 0.8333, 0.3597], ["H", 1.0, 0.3333, 0.3597], ["Ga", 0.0023, 0.506, 0.0006], ["Ga", 0.1681, 0.84, 0.9991], ["Ga", 0.9912, 0.0003, 0.9956], ["Ga", 0.1657, 0.3366, 0.9998], ["Ga", 0.3318, 0.67, 0.9999], ["Ga", 0.3337, 0.1738, 0.0002], ["Ga", 0.5007, 0.5042, 0.9996], ["Ga", 0.6651, 0.8378, 0.0012], ["Ga", 0.5, 0.0036, 0.0029], ["Ga", 0.6679, 0.3391, 0.0003], ["Ga", 0.8343, 0.673, 0.0015], ["Ga", 0.8332, 0.1729, 0.0001], ["N", 0.1683, 0.6739, 0.0143], ["N", 0.3334, 0.0071, 0.0148], ["N", 0.1614, 0.1658, 0.0126], ["N", 0.3322, 0.5034, 0.014], ["N", 0.4977, 0.8342, 0.0152], ["N", 0.5001, 0.3378, 0.0146], ["N", 0.6659, 0.6706, 0.0145], ["N", 0.832, 0.004, 0.0142], ["N", 0.6671, 0.1718, 0.0147], ["N", 0.8365, 0.5069, 0.015], ["N", 0.0019, 0.8417, 0.0133], ["N", 0.0023, 0.3399, 0.0146], ["Ga", 0.167, 0.6679, 0.0581], ["Ga", 0.3329, 0.001, 0.0585], ["Ga", 0.165, 0.1656, 0.0573], ["Ga", 0.3331, 0.5004, 0.058], ["Ga", 0.4996, 0.8328, 0.0588], ["Ga", 0.5001, 0.3338, 0.0582], ["Ga", 0.6662, 0.6668, 0.0584], ["Ga", 0.834, 0.0007, 0.0579], ["Ga", 0.6674, 0.1678, 0.0585], ["Ga", 0.834, 0.5009, 0.0585], ["Ga", 0.0009, 0.8355, 0.0576], ["Ga", 0.0006, 0.3344, 0.0583], ["N", 0.0, 0.5, 0.0727], ["N", 0.1667, 0.8333, 0.0727], ["N", 0.0, 0.0, 0.0727], ["N", 0.1667, 0.3333, 0.0727], ["N", 0.3333, 0.6667, 0.0727], ["N", 0.3333, 0.1667, 0.0727], ["N", 0.5, 0.5, 0.0727], ["N", 0.6667, 0.8333, 0.0727], ["N", 0.5, 0.0, 0.0727], ["N", 0.6667, 0.3333, 0.0727], ["N", 0.8333, 0.6667, 0.0727], ["N", 0.8333, 0.1667, 0.0727], ["Ga", 0.0, 0.5, 0.1167], ["Ga", 0.1667, 0.8333, 0.1167], ["Ga", 0.0, 0.0, 0.1167], ["Ga", 0.1667, 0.3333, 0.1167], ["Ga", 0.3333, 0.6667, 0.1167], ["Ga", 0.3333, 0.1667, 0.1167], ["Ga", 0.5, 0.5, 0.1167], ["Ga", 0.6667, 0.8333, 0.1167], ["Ga", 0.5, 0.0, 0.1167], ["Ga", 0.6667, 0.3333, 0.1167], ["Ga", 0.8333, 0.6667, 0.1167], ["Ga", 0.8333, 0.1667, 0.1167], ["N", 0.1667, 0.6667, 0.1311], ["N", 0.3333, 1.0, 0.1311], ["N", 0.1667, 0.1667, 0.1311], ["N", 0.3333, 0.5, 0.1311], ["N", 0.5, 0.8333, 0.1311], ["N", 0.5, 0.3333, 0.1311], ["N", 0.6667, 0.6667, 0.1311], ["N", 0.8333, 1.0, 0.1311], ["N", 0.6667, 0.1667, 0.1311], ["N", 0.8333, 0.5, 0.1311], ["N", 0.0, 0.8333, 0.1311], ["N", 1.0, 0.3333, 0.1311], ["Ga", 0.1667, 0.6667, 0.1751], ["Ga", 0.3333, 1.0, 0.1751], ["Ga", 0.1667, 0.1667, 0.1751], ["Ga", 0.3333, 0.5, 0.1751], ["Ga", 0.5, 0.8333, 0.1751], ["Ga", 0.5, 0.3333, 0.1751], ["Ga", 0.6667, 0.6667, 0.1751], ["Ga", 0.8333, 1.0, 0.1751], ["Ga", 0.6667, 0.1667, 0.1751], ["Ga", 0.8333, 0.5, 0.1751], ["Ga", 0.0, 0.8333, 0.1751], ["Ga", 1.0, 0.3333, 0.1751], ["N", 0.0, 0.5, 0.1895], ["N", 0.1667, 0.8333, 0.1895], ["N", 0.0, 0.0, 0.1895], ["N", 0.1667, 0.3333, 0.1895], ["N", 0.3333, 0.6667, 0.1895], ["N", 0.3333, 0.1667, 0.1895], ["N", 0.5, 0.5, 0.1895], ["N", 0.6667, 0.8333, 0.1895], ["N", 0.5, 0.0, 0.1895], ["N", 0.6667, 0.3333, 0.1895], ["N", 0.8333, 0.6667, 0.1895], ["N", 0.8333, 0.1667, 0.1895], ["Ga", 0.0, 0.5, 0.2335], ["Ga", 0.1667, 0.8333, 0.2335], ["Ga", 0.0, 0.0, 0.2335], ["Ga", 0.1667, 0.3333, 0.2335], ["Ga", 0.3333, 0.6667, 0.2335], ["Ga", 0.3333, 0.1667, 0.2335], ["Ga", 0.5, 0.5, 0.2335], ["Ga", 0.6667, 0.8333, 0.2335], ["Ga", 0.5, 0.0, 0.2335], ["Ga", 0.6667, 0.3333, 0.2335], ["Ga", 0.8333, 0.6667, 0.2335], ["Ga", 0.8333, 0.1667, 0.2335], ["N", 0.1667, 0.6667, 0.2478], ["N", 0.3333, 1.0, 0.2478], ["N", 0.1667, 0.1667, 0.2478], ["N", 0.3333, 0.5, 0.2478], ["N", 0.5, 0.8333, 0.2478], ["N", 0.5, 0.3333, 0.2478], ["N", 0.6667, 0.6667, 0.2478], ["N", 0.8333, 1.0, 0.2478], ["N", 0.6667, 0.1667, 0.2478], ["N", 0.8333, 0.5, 0.2478], ["N", 0.0, 0.8333, 0.2478], ["N", 1.0, 0.3333, 0.2478], ["H", 0.3333, 1.0, 0.2708], ["H", 0.1667, 0.1667, 0.2708], ["H", 0.3333, 0.5, 0.2708], ["H", 0.5, 0.8333, 0.2708], ["H", 0.6667, 0.6667, 0.2708], ["H", 0.6667, 0.1667, 0.2708], ["H", 0.8333, 0.5, 0.2708], ["H", 0.0, 0.8333, 0.2708], ["H", 1.0, 0.3333, 0.2708], ["O", 0.0797, 0.9989, 0.8493], ["Hf", 0.9848, 0.1814, 0.9329], ["O", 0.3156, 0.5029, 0.9079], ["O", 0.5605, 0.0488, 0.7845], ["Hf", 0.3444, 0.3617, 0.9322], ["O", 0.0142, 0.5325, 0.9589], ["O", 0.6944, 0.3721, 0.9605], ["Hf", 0.6777, 0.7076, 0.7611], ["O", 0.339, 0.6363, 0.6724], ["O", 0.5907, 0.3129, 0.7302], ["O", 0.1686, 0.7651, 0.7416], ["O", 0.7552, 0.8674, 0.7286], ["Hf", 0.5755, 0.884, 0.8109], ["O", 0.1935, 0.8694, 0.9582], ["Hf", 0.6642, 0.4541, 0.8754], ["O", 0.9912, 0.2138, 0.7859], ["O", 0.5551, 0.5703, 0.8591], ["Hf", 0.228, 0.0831, 0.8089], ["O", 0.3694, 0.0903, 0.8436], ["O", 0.9957, 0.4813, 0.6762], ["O", 0.1583, 0.5097, 0.7888], ["O", 0.5929, 0.7712, 0.9048], ["Hf", 0.4587, 0.4743, 0.8186], ["Hf", 0.3834, 0.9256, 0.8679], ["O", 0.6035, 0.5038, 0.7817], ["O", 0.5475, 0.063, 0.7275], ["O", 0.8506, 0.6198, 0.8549], ["Hf", 0.3738, 0.9203, 0.7542], ["O", 0.0429, 0.1611, 0.7227], ["O", 0.1763, 0.7918, 0.8517], ["O", 0.1585, 0.3312, 0.6738], ["Hf", 0.2626, 0.1612, 0.8748], ["O", 0.4064, 0.7713, 0.8457], ["O", 0.2434, 0.9834, 0.896], ["O", 0.5593, 0.0256, 0.8415], ["O", 0.4116, 0.215, 0.7873], ["Hf", 0.7063, 0.2265, 0.7512], ["O", 0.1593, 0.1958, 0.9059], ["O", 0.7292, 0.3252, 0.7896], ["O", 0.702, 0.835, 0.6713], ["O", 0.174, 0.8229, 0.6722], ["Hf", 0.8374, 0.5183, 0.937], ["O", 0.9477, 0.9935, 0.9535], ["O", 0.4438, 0.3128, 0.8952], ["O", 0.3163, 0.4027, 0.782], ["O", 0.034, 0.6668, 0.7984], ["O", 0.8699, 0.3786, 0.7275], ["Hf", 0.8937, 0.0089, 0.8627], ["Hf", 0.7675, 0.7828, 0.93], ["O", 0.0087, 0.9828, 0.6723], ["Hf", 0.4768, 0.1485, 0.6946], ["O", 0.325, 0.7379, 0.9005], ["Hf", 0.4288, 0.636, 0.8752], ["Hf", 0.9171, 0.0521, 0.7595], ["O", 0.9771, 0.208, 0.8465], ["O", 0.4828, 0.9945, 0.9073], ["O", 0.3276, 0.6792, 0.9574], ["Y", 0.6425, 0.9544, 0.7025], ["Hf", 0.3457, 0.4737, 0.6954], ["O", 0.0321, 0.3849, 0.9088], ["Hf", 0.0522, 0.8196, 0.767], ["Hf", 0.8482, 0.8091, 0.6959], ["O", 0.7223, 0.9027, 0.8415], ["Hf", 0.1234, 0.3456, 0.8163], ["O", 0.6488, 0.8325, 0.9593], ["Hf", 0.4498, 0.3561, 0.7537], ["Hf", 0.1643, 0.0847, 0.7046], ["O", 0.7292, 0.9124, 0.7812], ["Hf", 0.9021, 0.3187, 0.8722], ["Y", 0.1909, 0.6764, 0.6986], ["O", 0.9029, 0.8697, 0.8945], ["O", 0.6357, 0.3064, 0.6707], ["O", 0.1981, 0.4921, 0.7252], ["O", 0.8378, 0.1639, 0.6746], ["O", 0.3553, 0.771, 0.7886], ["O", 0.3442, 0.1853, 0.957], ["O", 0.417, 0.7828, 0.7319], ["O", 0.8577, 0.1943, 0.9601], ["O", 0.4748, 0.5583, 0.7364], ["Hf", 0.0163, 0.7764, 0.8765], ["O", 0.0159, 0.903, 0.7272], ["O", 0.4846, 0.9862, 0.9617], ["Y", 0.8084, 0.539, 0.8071], ["O", 0.8078, 0.1298, 0.7351], ["O", 0.063, 0.0105, 0.7817], ["O", 0.3078, 0.5136, 0.8383], ["O", 0.5181, 0.6715, 0.7947], ["O", 0.789, 0.3994, 0.8997], ["Y", 0.7805, 0.4796, 0.6991], ["Hf", 0.3431, 0.0213, 0.9375], ["O", 0.7645, 0.6386, 0.7258], ["O", 0.8428, 0.6598, 0.6692], ["O", 0.3167, 0.1411, 0.6705], ["O", 0.2439, 0.9311, 0.7884], ["O", 0.7233, 0.5934, 0.9105], ["O", 0.4844, 0.495, 0.9588], ["O", 0.1686, 0.3261, 0.9576], ["O", 0.3106, 0.0463, 0.7265], ["O", 0.0462, 0.4673, 0.8428], ["O", 0.8369, 0.6885, 0.9598], ["Hf", 0.1628, 0.5774, 0.9251], ["O", 0.5748, 0.3829, 0.8331], ["Hf", 0.9798, 0.2963, 0.7038], ["Hf", 0.4921, 0.8386, 0.9338], ["Hf", 0.3291, 0.5954, 0.7615], ["O", 0.7344, 0.3028, 0.8492], ["O", 0.5072, 0.0082, 0.6715], ["O", 0.32, 0.2923, 0.7184], ["O", 0.8491, 0.7328, 0.782], ["Hf", 0.189, 0.6572, 0.8202], ["O", 0.2631, 0.2639, 0.8336], ["Hf", 0.5738, 0.1949, 0.8199], ["O", 0.037, 0.6585, 0.9074], ["O", 0.4953, 0.486, 0.6706], ["O", 0.8556, 0.1146, 0.8956]]}, "definitions": "The barrier for holes is the channel's valence edge less the insulator's, and that for electrons is the insulator's conduction edge less the channel's. By our own rule, the glass's valence edge passes over one filled level for every 20 anions, which in oxides usually puts it 0.2 to 0.7 eV under the highest, and with nitrogen can put it further. Its conduction edge passes over up to as many empty levels that are spread over fewer than ten atoms.", "notes_on_the_results": {"known_limit": "Against 12 measured cases on GaN and SiC, ten of this method's conduction edges were within about 0.8 eV, as often high as low. MgO's was about 3 eV too low, and that of an oxide of Al and Ti 1.5 eV too high. So a change in the barrier for electrons between insulators was no better than predicting none. "}, "run_times": ["r²SCAN and HSE06 on the channel's crystal (4 atoms): 11 s on 16 vCPUs (Intel Xeon).", "melt, quench and vibrations of the glass with PET-MAD, 6 runs (106 atoms): 2,317 to 2,906 s each on 4 vCPUs (AMD EPYC).", "r²SCAN relaxation of the glass in the DFT code, 6 runs (106 atoms): 122 to 735 s each on 16 vCPUs (AMD EPYC, Intel Xeon).", "levels of the glass in the DFT code, once with HSE06 and twice with dielectric-dependent PBE0, 6 runs (106 atoms): 489 to 1,132 s each on 16 vCPUs (AMD EPYC, Intel Xeon).", "melt and quench of the insulator on the channel with PET-MAD, 10 runs (283 atoms): 680 to 2,618 s each on 16 vCPUs (AMD EPYC, Intel Xeon).", "r²SCAN relaxation of the stack in the DFT code, 10 runs (373 atoms): 371 to 1,405 s each on 16 vCPUs (AMD EPYC, Intel Xeon)."]}